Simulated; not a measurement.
{"formula": "Nd2O2(CN2)", "space_group": "P-3m1", "property": "relaxed structure and formation energy", "method": {"name": "r²SCAN", "program": "our DFT code", "known_error": "On compounds of trivalent lanthanides with 4f in the core in our tests, it missed measured volumes by 1.5% and five formation enthalpies by 0.1 eV per atom on average. Its competing phases and elements may have used any of our builds. Put on one zero, their energies agreed within 0.13 meV per atom in nine of ten, but about one magnetic run in fifty ended in another state."}, "notes": ["A learned potential took the relaxation's first steps, and DFT finished it. No distortion of lower symmetry was looked for, except any that an order of spins or orbitals brings, so the crystal may be unstable against one.", "The hull is built from a list of measured and predicted phases of these elements, in the same method. Most of those were relaxed by a learned potential and then loosely by DFT, which in a few left the potential's cell as it was.", "The formation energy is relative to double hcp Nd, graphite, O₂ molecules and N₂ molecules.", "Nd is calculated as trivalent, with its 4f electrons held in the core, so their moment and levels are left out. Its PAW file is pslibrary's, regenerated with an added f projector that was set by agreement with VASP.", "Holding 4f in the core leaves false steps in formation energy from one lanthanide to the next. In our tests against measurement, and relative to La₂O₃, the sesquioxides in plain r²SCAN are bound too weakly by 0.4 eV for each Pr, 0.25 for Nd and 0.1 for Sm, and too strongly by up to 0.1 for Tb to Er and 0.2 for Tm. Gd's and Lu's, with 4f in the valence, are 0.15 and 0.2 too weak on that scale. The steps are smaller in alloys. The energy above the hull mostly cancels these steps. A frozen 4f shell overstates the lanthanides' contraction. In our r²SCAN tests against measured cells, insulators' volumes were typically 2% too large with Pr or Nd and 1 to 2% too small with Dy to Tm, against 0.5% too large with Y, La or Lu.", "The gap in r²SCAN is usually too narrow, but the 4f levels that are left out, above all Pr's and Tb's, can really lie inside a wide gap, and make the real one narrower still."], "values": {"formation_energy_eV_per_atom": -2.272, "energy_above_hull_meV_per_atom": 0, "band_gap_eV": 4.13, "gap_is_direct": true, "least_direct_gap_eV": 4.13, "density_g_per_cm3": 5.44, "volume_Å3_per_atom": 15.72, "magnetic_order_without_4f_moments": "none", "dimensions_of_bonding": 3, "is_polar": false, "nearest_neighbours_Å": {"C–N": 1.23, "Nd–O": 2.34}, "neighbours": {"Nd": "4 O (3 at 2.34 and 1 at 2.37 Å) and 3 N at 2.67 Å", "C": "2 N at 1.23 Å (180° apart)", "O": "4 Nd (3 at 2.34 and 1 at 2.37 Å)", "N": "1 C at 1.23 Å and 3 Nd at 2.67 Å"}, "shortest_distances_of_other_pairs_Å": {"Nd–Nd": 3.76}, "lowest_mixture_of_other_formulas": [{"formula": "Nd2O(CN2)2", "space_group": "C2/c", "share_of_atoms": 0.643, "formation_energy_eV_per_atom": -1.418, "structure_is_by_analogy": true}, {"formula": "Nd2O3", "space_group": "Ia-3", "share_of_atoms": 0.357, "formation_energy_eV_per_atom": -3.616, "structure_is_from": "the Materials Project"}], "energy_above_that_mixture_meV_per_atom": -69}, "structure": {"cell": {"a": 3.904, "c": 8.341}, "sites": [["Nd", "2d", "1/3", "2/3", 0.3193], ["C", "1a", 0, 0, 0], ["O", "2d", "1/3", "2/3", 0.6034], ["N", "2c", 0, 0, 0.1473]], "relaxed_in": "r²SCAN", "before_relaxation": {"source": "a calculated one from the Materials Project", "space_group": "P-3m1", "cell": {"a": 3.923, "c": 8.37}, "sites": [["Nd", "2d", "1/3", "2/3", 0.3196], ["C", "1a", 0, 0, 0], ["O", "2d", "1/3", "2/3", 0.6035], ["N", "2c", 0, 0, 0.1479]]}}, "notes_on_the_results": {"notes": ["Through its 4 O and 3 N, Nd shares edges with 9 Nd. That count leaves out C.", "An estimate puts this formula's other structure higher. It rests on a stored DFT result in VASP's r²SCAN, shifted by a fit to the scale of our DFT code's r²SCAN. Only the shift depends on a structure that a learned potential relaxed. The nearest is in space group P6_3/mmc, and is estimated to lie about 5 meV per atom higher.", "The relaxed crystal is itself among the listed phases, one from the Materials Project, and the Materials Project or the COD lists a sample in its space group.", "No moments survive from a start with parallel spins.", "The band gap is direct, at Γ."]}, "run_times": {"relaxation_and_ground_state": ["The learned potential PET-OMat, first guess at the structure, which DFT may not use (7 atoms): 11 s on 4 vCPUs (AMD EPYC).", "Our DFT code, r²SCAN single point, 2 runs (7 atoms): 6 s (108 k-points, spin-polarised) and 8 s (450 k-points) on 4 vCPUs (AMD EPYC).", "Our DFT code, r²SCAN relaxation (7 atoms, 108 k-points, 6 steps): 8 s on 4 vCPUs (AMD EPYC).", "Our DFT code, r²SCAN single point with band energies, 2 runs (7 atoms, 108 k-points): 6 s (bands at 3 k-points) and 8 s (bands at 77 k-points) on 4 vCPUs (AMD EPYC).", "Together these used 3.1 vCPU-minutes."]}}